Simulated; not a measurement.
{"formula": "HoCr6Ge6", "space_group": "Amm2", "property": "electron–phonon coupling and superconductivity", "method": {"name": "An attempt at harmonic phonons and their coupling to the electrons by linear response in r²SCAN, without spin–orbit coupling, and then at the isotropic Eliashberg equations, with an assumed μ* of 0.13, the conventional value (arXiv:cond-mat/9604124), which we take at the phonons' root mean square energy", "program": "our DFT code", "known_error": "In our tests on 39 superconductors it gave 0.3 to 5.5 times the measured transition temperature, and typically 1.3 times, on 20 its λ was typically 1.5 times the value inferred from experiment, and a few metals that hardly superconduct, or don't, got transitions of up to 12 K, but no crystal in those tests has 4f moments."}, "notes": ["Spin fluctuations are left out, and if they are strong here they would lower the transition, or remove it. The 4f moments of Ho, which would break the pairs and could remove any transition, are left out.", "In our test, V and two compounds of Ni got three to five times their measured transitions, and other crystals that are rich in V, Cr or Ni may too.", "The remaining notes are on the crystal's structure and ground state.", "Ho is calculated as trivalent, with its 4f electrons held in the core, so their moment and levels are left out. Its PAW file is pslibrary's, regenerated with an added f projector that was set by agreement with VASP.", "r²SCAN puts the magnetic metals Cr, Fe and Co too low in energy beside many of their compounds, so one that has been made can seem unstable, most of all where that element is among its competing phases.", "r²SCAN can give a metal moments that are too large, or that the real one lacks, and can choose the wrong order.", "r²SCAN's large moments on Cr made several metals' volumes over 5% too large in our tests."], "caution": "Some of these results are doubtful; see the notes after them.", "values": {"electron_phonon_coupling_lambda": null, "superconducting_temperature_without_4f_moments_K": null}, "structure": {"cell": {"a": 8.276, "b": 9.348, "c": 5.276}, "sites": [["Ho", "2a", 0, 0, 0], ["Cr", "4c", 0.2527, 0, 0.4789], ["Cr", "8f", 0.2505, 0.2437, 0.2613], ["Ge", "4c", 0.3466, 0, 0.9792], ["Ge", "4d", 0, 0.1619, 0.5073], ["Ge", "4e", 0.5, 0.1646, 0.5137]], "relaxed_in": "r²SCAN", "starting_structure": "a calculated one from the Materials Project"}, "ground_state": {"method": "r²SCAN", "program": "our DFT code", "energy_above_hull_meV_per_atom": 9, "magnetic_order_without_4f_moments": "antiferromagnetic"}, "notes_on_the_results": {"notes": ["No value is given. The ground state has moments, which a run in PBEsol didn't keep, and this calculation is of the crystal without them.", "The run's numbers follow all the same. They may be far off.", "Our DFT code relaxed the crystal again in r²SCAN, where its volume is 10.2% smaller, its cell's proportions change by 6%, its atoms move by up to 0.11 Å and its space group becomes P6/mmm. Linear response gave its harmonic phonons and their coupling to the electrons, on a mesh that stands for a supercell 15 Å wide. The electrons' smearing of 0.4 eV, with which the phonons were calculated, can hide a weak charge-density wave. For the sums over the Fermi surface, the phonons and their coupling were interpolated onto a much denser mesh.", "Coupling: λ = 0.41, with 0.63 states per eV per atom at r²SCAN's Fermi level. The phonons that couple have a logarithmic mean of 24.5 meV and a root mean square of 26.8 meV, so λ⟨ω²⟩ = 296 meV². That product goes inversely as the mass of the atoms that move, so it weighs light atoms most, and compares the strength of scattering only between crystals of like masses. The highest phonon is 42.1 meV.", "Phonons under 24.9 meV give half of λ. By wavevector, the 46% of the zone that couples most strongly gives half. The three lowest of the 39 branches give 3%. By the atoms that move, Ho gives 0.02, Cr gives 0.21 and Ge gives 0.18.", "Transition: the isotropic Eliashberg equations give 0.60 K with an assumed repulsion of μ* = 0.13 at the phonons' root mean square energy, 1.3 K with 0.10 and 0.21 K with 0.16. McMillan's formula gives 0.67 K, and Allen and Dynes's 0.68 K.", "The anisotropic equations, which let the gap vary over the Fermi surface as it can in a clean crystal, and follow the density of states away from the Fermi level, give 1.8 K. At a quarter of that temperature, the middle 90% of the states at the Fermi level have gaps of 0.08 to 0.34 meV, a spread of 130% of their mean.", "The coupling makes the electrons 1 + λ = 1.41 times as heavy, and with that their heat capacity over the temperature is γ = 27.44 mJ/(mol K²) per formula unit. The bands alone give a plasma energy of E = 3.8 eV and a Fermi speed of v = 0.35 × 10⁶ m/s, in the mean over directions. Without defects, the London penetration depth is then ħc√(1 + λ)/E = 62 nm. Mitrović's fit gives a superconducting gap of Δ = 0.0908 meV for the isotropic transition, and so a coherence length of ħv/(πΔ(1 + λ)) = 570 nm.", "With an eighth of the points on the mesh for the Fermi surface, λ comes out within 1%, and the transition within 0.1 K. The density of states on the mesh for the Fermi surface is 3% below the converged one, so λ is probably about as much too low. The figure that is given for the states at the Fermi level is the converged one, and not the mesh's. The phonons' own mesh wasn't refined. At q = (0.5, 0, 0) and q = (0.5, 0, 0.5) in the reciprocal axes of the cell that it relaxes to, in another space group, where a distortion would double the primitive cell, the phonons are merely interpolated, so an instability there could be missed.", "The remaining notes are on the crystal's structure and ground state.", "The crystal's relaxation began in space group P6/mmm with 13 atoms in the primitive cell, and didn't keep that symmetry.", "A non-collinear magnetic order, of which none was calculated, is likely to be lower."]}, "run_times": {"this_property": ["Our DFT code, r²SCAN single point (13 atoms, 48 k-points): 19 s on 4 vCPUs (Intel Xeon).", "Our DFT code, r²SCAN relaxation, 3 runs (13 atoms): from 16 s (240 k-points, 3 steps) to 19 s (180 k-points, 6 steps) on 16 vCPUs (Intel Xeon), summing to 52 s.", "Our DFT code, r²SCAN DFPT electron–phonon coupling with its ground state, Boltzmann resistivity and Eliashberg equations (13 atoms, 144 k-points, 18-point q-mesh, 3,888-point fine k- and q-mesh): 18 min on 60 vCPUs (Intel Xeon).", "Together these used 18 vCPU-hours."]}}